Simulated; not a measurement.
{"formula": "NbCoNiGa", "space_group": "F-43m", "property": "orbital make-up of the electronic states", "method": {"name": "r²SCAN, with Löwdin's projections of the states", "program": "our DFT code", "known_error": "In our tests on 61 crystals, our DFT code and VASP agreed within 0.05 eV on a centre and 1 point on a share nine times in ten, but another choice of orbitals often changes a share by 10 to 60% of itself, and typically moves a centre by 0.1 eV, or by 0.3 for an early metal's d and 0.7 for a metal's p."}, "notes": ["Our DFT code projects the states on free atoms' orbitals, made orthogonal by Löwdin's method, and our own script averages over energy, so counts and shares are approximate.", "A shell's centre is the mean energy of the middle 80% of its filled states, over all its element's atoms, and its marks are the means around their 10% and 90% points. Its count includes its share of the bonds, so a formally empty shell has one too.", "Energies are from the Fermi level, and states are counted down to −12 eV, or −17 for Nb 4d, Ga 4s and Ga 4p. A shell may have gaps between its marks, so its centre is a mean and needn't be a level. Weight in a distant band can pull a mark far out, and the centre too.", "Densities of states are of both spins, and are converged to about 5%, except beside narrow peaks and in dips. Those at the Fermi level are averaged over about 0.1 eV, so beside a steep edge they take in its tail.", "The rest of the states lies in shells that aren't named, such as most elements' outer s, or in no orbital, as between the atoms. Most metals' empty p shells aren't projected on, so their neighbours' counts and shares take in part of that weight.", "The remaining notes are on the crystal's structure and ground state.", "r²SCAN puts the magnetic metals Cr, Fe and Co too low in energy beside many of their compounds, so one that has been made can seem unstable, most of all where that element is among its competing phases.", "r²SCAN can give a metal moments that are too large, or that the real one lacks, and can choose the wrong order."], "caution": "The crystal's structure or ground state is in some doubt; see the notes after the results.", "structure": {"cell": {"a": 5.949}, "sites": [["Nb", "4a", 0, 0, 0], ["Co", "4c", 0.25, 0.25, 0.25], ["Ni", "4d", 0.75, 0.75, 0.75], ["Ga", "4b", 0.5, 0.5, 0.5]], "relaxed_in": "r²SCAN", "starting_structure": "a calculated one from the Alexandria database"}, "values": {"filled_shells": {"Nb 4d": {"electrons_per_atom": 4.4, "centre_eV": -3.33, "lower_mark_eV": -6.1, "upper_mark_eV": -0.9}, "Co 3d": {"electrons_per_atom": 7.8, "centre_eV": -2.74, "lower_mark_eV": -4.4, "upper_mark_eV": -1.2}, "Ni 3d": {"electrons_per_atom": 8.8, "centre_eV": -2.56, "lower_mark_eV": -4.0, "upper_mark_eV": -1.1}, "Ga 4s": {"electrons_per_atom": 1.1, "centre_eV": -8.13, "lower_mark_eV": -9.5, "upper_mark_eV": -4.1}, "Ga 4p": {"electrons_per_atom": 2.7, "centre_eV": -4.0, "lower_mark_eV": -6.2, "upper_mark_eV": -1.3}}, "states_at_the_fermi_level_per_eV_per_atom": 0.52, "mean_states_per_eV_per_atom_in_ranges_from_the_fermi_level": {"−1.5 to 0 eV": 0.54, "−0.3 to 0 eV": 0.5, "0 to 0.3 eV": 0.65, "0 to 1.5 eV": 0.83}, "shares_at_the_fermi_level_percent": {"Ni 3d": 36, "Nb 4d": 33, "Co 3d": 23, "Ga 4p": 5, "the rest": 4}, "states_at_the_fermi_level_per_eV_per_atom_of_its_element": {"Nb 4d": 0.67, "Co 3d": 0.47, "Ni 3d": 0.74, "Ga 4s": 0.008, "Ga 4p": 0.1}}, "ground_state": {"method": "r²SCAN", "program": "our DFT code", "energy_above_hull_meV_per_atom": 63, "magnetic_order": "antiferromagnetic"}, "notes_on_the_results": {"notes": ["Within 1.5 eV of the Fermi level the density of states, per eV and atom and averaged over about 0.1 eV, is highest (1.40) at +1.25 eV. Within 1.5 eV of the Fermi level it is lowest (0.18) at −1.30 eV.", "The remaining notes are on the crystal's structure and ground state.", "The crystal's relaxation began in space group I-4m2 with 4 atoms in the primitive cell, and ended within 0.03 Å of the higher symmetry of space group F-43m.", "In its magnetic order, a distortion strains the crystal by up to 0.5% and shifts atoms by up to 0.03 Å, which is averaged out in the structure that is given."]}, "run_times": {"this_property": ["Our DFT code, r²SCAN single point with density of states (8 atoms, 10×10×10 k-mesh, 19×19×19 k-mesh for the density of states, spin-polarised): 75 s on 16 vCPUs (AMD EPYC)."]}}